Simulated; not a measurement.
{"formula": "Sr3SnTe4", "space_group": "P4/mmm", "property": "refractive index and optical absorption", "method": {"name": "r²SCAN+rVV10 by independent particles, moved to HSE06's gap, without excitons, local fields, phonons or spin–orbit coupling", "program": "dft", "known_error": "In our tests on 54 crystals with direct gaps over 1.2 eV, it missed the refractive index measured below the gap by 3% on average, while Abbe numbers were about a quarter too high, and absorption near the edge was often only half the measured."}, "notes": ["If p, d or f levels of Te form a band edge, spin–orbit coupling mixes them, which can shrink the spread between polarisations.", "The onsets share the error of HSE06's gap. In our tests on 150 semiconductors to which it gave 1 to 4 eV, HSE06 missed the measured gap by 0.3 eV on average, and was up to about 1 eV too narrow in ionic ones.", "The remaining notes are on the crystal's structure and ground state.", "Without spin–orbit coupling, a narrow gap in r²SCAN+rVV10 of a compound of Sb, Te, Hg or Tl can be too wide as well as too narrow.", "With spin–orbit coupling a gap in r²SCAN+rVV10 is usually too narrow, so it needn't be nearer the real one than the gap without."], "caution": "Some of these results are doubtful; see the notes after them.", "values": {"refractive_index_at_long_wavelengths": 3.14, "electronic_permittivity": 9.97, "refractive_index_at_589_nm": 2.46, "refractive_index_at_589_nm_by_polarisation": {"across c": 2.14, "along c": 3.1}, "birefringence_at_long_wavelengths": 0.61, "birefringence_at_589_nm": 0.952, "abbe_number": null, "onset_of_direct_absorption_at_1_per_μm_eV": 1.2, "onset_above_band_gap_eV": 0.02, "onset_of_direct_absorption_at_10_per_μm_eV": 1.51, "direct_absorption_at_589_nm_per_μm": 41, "efficiency_of_an_ideal_solar_cell_0.5_μm_thick_by_direct_absorption_percent": 32.3}, "structure": {"cell": {"a": 4.657, "c": 13.226}, "sites": [["Sr", "1a", 0, 0, 0], ["Sr", "2h", 0.5, 0.5, 0.2523], ["Sn", "1b", 0, 0, 0.5], ["Te", "1c", 0.5, 0.5, 0], ["Te", "1d", 0.5, 0.5, 0.5], ["Te", "2g", 0, 0, 0.2547]], "relaxed_in": "r²SCAN+rVV10", "starting_structure": "a calculated one, made by putting other elements into a structure from the Materials Project or the Crystallography Open Database and relaxing it with the learned potential PET-OMat"}, "ground_state": {"method": "r²SCAN+rVV10", "program": "dft", "energy_above_hull_meV_per_atom": 24, "magnetic_order": "none"}, "notes_on_the_results": {"notes": ["Every transition is moved up by 0.20 eV, which makes the least direct gap 1.18 eV, as in HSE06. That is also its band gap.", "The transition across r²SCAN+rVV10's least direct gap, at X, is allowed: its Kane energy 2|p|²/m is 2.24 eV, as a mean over polarisations (3.4 across c and 0.00 along c).", "Some polarisation reaches 1 per μm at 1.19 eV, and at 2.60 eV all of them do, a spread of 1.42 eV. By axis, it is first reached at 1.19 eV across c and 2.60 eV along c.", "Up to 8 eV, the mean ε₂, smoothed, has peaks of 16 at 1.9 eV, 11 at 3.9 eV and 7.2 at 6.2 eV.", "Light of 589 nm lies above the direct gap, so the index there is the real part of a complex one, which we haven't tested and which can change fast with the wavelength. The mean index doesn't rise from 656 nm to 486, where it is 4.41 and 2.56, so it has no Abbe number.", "The mean indices, the absorption, its onsets and the efficiency are from n and k averaged over the three principal polarisations, whose permittivities are the eigenvalues of the complex tensor. The electronic permittivity is the mean of those eigenvalues in the static limit, and so needn't be the mean index squared. At 589 nm the three polarisations have indices of 2.14, 2.14 and 3.10, and coefficients 4πk/λ of 62, 62 and 0.01 per μm. Where the polarisations differ much, a real film or powder can be far from their mean, depending on its grains' size and orientation. Strong transitions at lower photon energies push at least one polarisation's ε₁ near or below zero there. Local fields and those transitions' lifetimes would move and weaken that resonance, so the values at this wavelength are only rough.", "Sunlight (AM1.5G) offers 41.1 mA/cm² above the band gap of 1.18 eV, of which a film 500 nm thick on a mirror, with no reflection at its front, absorbs 39.7. With only the radiative loss of a perfect absorber with that gap, a film's efficiency would be 32.3%.", "Spin–orbit coupling, which is left out, narrows the least direct gap by 0.14 eV, and may move the onsets by as much."]}, "run_times": {"this_property": ["HSE06 single point with band energies (8 atoms, 50 k-points, bands at 3 k-points): 30 s on 16 vCPUs (AMD EPYC).", "r²SCAN+rVV10 single point with independent-particle optics, 2 runs (8 atoms, 128 k-points): 27 s (1 k-point for the optics, 30 empty bands) and 7.3 min (65 empty bands) on 4 vCPUs (AMD EPYC).", "Together these used 39 vCPU-minutes."]}}